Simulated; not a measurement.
{"formula": "ScZnGa2", "space_group": "Cmcm", "property": "Bader charges", "method": {"name": "r²SCAN, with Bader's analysis of the density", "program": "our DFT code", "known_error": "In our tests on over 100 crystals, our DFT code's and VASP's mean charges of an element differed by 0.01 e in the median, and by about 0.3 e at most, in perchlorates, where our DFT code's match a calculation with all the electrons."}, "notes": ["A Bader charge is not an oxidation state: in a salt it's usually smaller, and in an alloy it also counts how the atoms share the space.", "Our own script averages the atoms' charges, and gives any maximum of the density on a bond between two like atoms of a non-metal or metalloid to those atoms.", "Electrons between the atoms, as in an electride, count as an atom's unless the density has a maximum there."], "values": {"mean_charges_e": {"Sc": 1.48, "Zn": -0.29, "Ga": -0.6}, "mean_basin_volumes_Å3": {"Sc": 12.2, "Zn": 16.5, "Ga": 19.8}}, "structure": {"cell": {"a": 4.071, "b": 10.359, "c": 6.467}, "sites": [["Sc", "4c", 0, 0.0741, 0.25], ["Zn", "4c", 0, 0.7896, 0.25], ["Ga", "8f", 0, 0.3816, 0.0512]], "relaxed_in": "r²SCAN", "starting_structure": "a calculated one from the Alexandria database"}, "ground_state": {"method": "r²SCAN", "program": "our DFT code", "energy_above_hull_meV_per_atom": 69, "magnetic_order": "none"}, "notes_on_the_results": {"notes": ["The remaining notes are on the crystal's structure and ground state.", "The crystal lies 69 meV per atom above another structure of this formula, one from OQMD in space group P4/mmm."]}, "run_times": {"this_property": ["Our DFT code, r²SCAN single point with Bader charges (8 atoms, 672 k-points): 59 s on 4 vCPUs (Intel Xeon)."]}}